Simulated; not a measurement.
{"formula": "Rb2CoS2", "space_group": "Ibam", "property": "Bader charges", "method": {"name": "r²SCAN+rVV10, with Bader's analysis of the density", "program": "our DFT code", "known_error": "In our tests on over 100 crystals, our DFT code's and VASP's mean charges of an element differed by 0.01 e in the median, and by about 0.3 e at most, in perchlorates, where our DFT code's match a calculation with all the electrons."}, "notes": ["A Bader charge is not an oxidation state: in a salt it's usually smaller, and in an alloy it also counts how the atoms share the space.", "Our own script averages the atoms' charges, and gives any maximum of the density on a bond between two like atoms of a non-metal or metalloid to those atoms.", "The remaining notes are on the crystal's structure and ground state.", "Without a U, the gap in r²SCAN+rVV10 of a compound with moments on an open d shell can be several times too narrow.", "r²SCAN+rVV10 can choose the wrong magnetic order, or give one to a crystal that really has none."], "values": {"mean_charges_e": {"Rb": 0.79, "Co": 0.84, "S": -1.21}, "mean_basin_volumes_Å3": {"Rb": 28.5, "Co": 12.4, "S": 34.2}}, "structure": {"cell": {"a": 6.887, "b": 13.056, "c": 6.135}, "sites": [["Rb", "8j", 0.1609, 0.352, 0], ["Co", "4a", 0, 0, 0.25], ["S", "8j", 0.175, 0.0966, 0]], "relaxed_in": "r²SCAN+rVV10", "starting_structure": "a calculated one from the Materials Project"}, "ground_state": {"method": "r²SCAN+rVV10", "program": "our DFT code", "energy_above_hull_meV_per_atom": 0, "magnetic_order": "antiferromagnetic"}, "run_times": {"this_property": ["Our DFT code, r²SCAN+rVV10 single point with Bader charges (10 atoms, 147 k-points, spin-polarised): 39 s on 16 vCPUs (AMD EPYC)."]}}